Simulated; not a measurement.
{"formula": "TaVSe4", "space_group": "C2/m", "property": "orbital make-up of the electronic states", "method": {"name": "r²SCAN+rVV10, with Löwdin's projections of the states", "program": "our DFT code", "known_error": "In our tests on 61 crystals, our DFT code and VASP agreed within 0.05 eV on a centre and 1 point on a share nine times in ten, but another choice of orbitals often changes a share by 10 to 60% of itself, and typically moves a centre by 0.1 eV, or by 0.3 for an early metal's d and 0.7 for a metal's p."}, "notes": ["Our DFT code projects the states on free atoms' orbitals, made orthogonal by Löwdin's method, and our own script averages over energy, so counts and shares are approximate.", "A shell's centre is the mean energy of the middle 80% of its filled states, over all its element's atoms, and its marks are the means around their 10% and 90% points. Its count includes its share of the bonds, so a formally empty shell has one too.", "Energies are from the Fermi level, and states are counted down to −17 eV. A shell may have gaps between its marks, so its centre is a mean and needn't be a level. Weight in a distant band can pull a mark far out, and the centre too.", "Densities of states are of both spins, and are converged to about 5%, except beside narrow peaks and in dips. Those at the Fermi level are averaged over about 0.1 eV, so beside a steep edge they take in its tail.", "The rest of the states lies in shells that aren't named, such as most elements' outer s, or in no orbital, as between the atoms. Most metals' empty p shells aren't projected on, so their neighbours' counts and shares take in part of that weight.", "These states are calculated without spin–orbit coupling, which would split Se 4p and Ta 5d.", "The remaining notes are on the crystal's structure and ground state.", "Without a U, r²SCAN+rVV10 can turn an insulating sulfide or selenide with moments into a metal, as r²SCAN did GaV₄S₈ in our tests, though most such metals had no gap in HSE06 either.", "r²SCAN+rVV10 can give a metal moments that are too large, or that the real one lacks, and can choose the wrong order."], "values": {"filled_shells": {"Ta 5d": {"electrons_per_atom": 3.7, "centre_eV": null, "lower_mark_eV": null, "upper_mark_eV": -1.0}, "V 3d": {"electrons_per_atom": 3.8, "centre_eV": -1.96, "lower_mark_eV": -5.0, "upper_mark_eV": -0.3}, "Se 4p": {"electrons_per_atom": 4.4, "centre_eV": -3.2, "lower_mark_eV": -5.2, "upper_mark_eV": -1.3}}, "states_at_the_fermi_level_per_eV_per_atom": 0.19, "mean_states_per_eV_per_atom_in_ranges_from_the_fermi_level": {"−1.5 to 0 eV": 0.47, "−0.3 to 0 eV": 0.5, "0 to 0.3 eV": 0.21, "0 to 1.5 eV": 0.47}, "shares_at_the_fermi_level_percent": {"V 3d": 44, "Se 4p": 34, "Ta 5d": 19, "the rest": 3}, "states_at_the_fermi_level_per_eV_per_atom_of_its_element": {"Ta 5d": 0.22, "V 3d": 0.5, "Se 4p": 0.097}}, "structure": {"cell": {"a": 13.8, "b": 3.474, "c": 6.067, "beta": 115.69}, "sites": [["Ta", "2a", 0, 0, 0], ["V", "2d", 0, 0.5, 0.5], ["Se", "4i", 0.125, 0, 0.4605], ["Se", "4i", 0.3721, 0, 0.0441]], "relaxed_in": "r²SCAN+rVV10", "starting_structure": "a calculated one from the Alexandria database"}, "ground_state": {"method": "r²SCAN+rVV10", "program": "our DFT code", "energy_above_hull_meV_per_atom": 2, "magnetic_order": "antiferromagnetic"}, "notes_on_the_results": {"notes": ["Part of Ta 5d lies far down, among the s bands, which pull its lower mark down to −9.5 eV, and can pull its centre too, which comes out at −3.63 eV, so neither is given as a value.", "Within 1.5 eV of the Fermi level the density of states, per eV and atom and averaged over about 0.1 eV, is highest (0.76) at −0.30 eV. It stays above half of that from −0.68 to −0.12 eV. Within 1.5 eV of the Fermi level it is lowest (0.17) at +0.05 eV."]}, "run_times": {"this_property": ["Our DFT code, r²SCAN+rVV10 single point with density of states (12 atoms, 11×11×11 k-mesh, 20×20×20 k-mesh for the density of states, spin-polarised): 7.0 min on 16 vCPUs (AMD EPYC)."]}}